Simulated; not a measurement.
{"formula": "Ca4RhSb", "space_group": "C2/c", "property": "plasma frequency and Fermi velocity", "method": {"name": "r²SCAN", "program": "The DFT code and BoltzTraP2 26.3.1", "known_error": "In our tests on 28 metals, its plasma frequencies missed the measured ones by 13% in the median and were mostly too high, most of all in the magnets Fe and FeSn, at 1.7 and 2.6 times the measured."}, "notes": ["BoltzTraP2 interpolated the bands from 455 irreducible k-points. The sums over the Fermi surface are at 300 K, without spin–orbit coupling. The plasma frequency is Drude's, unscreened. All electrons are taken to have one mean free path λ, which isn't calculated. Correlations that make electrons heavier are left out.", "These are the figures of the magnetic order that is given, and can change much with that order."], "caution": "The crystal's structure or ground state is in some doubt; see the notes after the results.", "structure": {"cell": {"a": 9.408, "b": 13.867, "c": 6.427, "beta": 119.88}, "sites": [["Ca", "8f", 0.1154, 0.1706, 0.0815], ["Ca", "8f", 0.2206, 0.4406, 0.3029], ["Rh", "4e", 0, 0.0016, 0.25], ["Sb", "4e", 0, 0.6332, 0.25]], "relaxed_in": "r²SCAN", "starting_structure": "a calculated one from the Alexandria database"}, "values": {"plasma_frequency_eV": 1.78, "rms_fermi_velocity_1e5_m_per_s": 3.22, "resistivity_times_mean_free_path_1e-16_ohm_m2": 53.0, "lowest_plasma_frequency_eV": 1.35, "highest_plasma_frequency_eV": 2.09, "resistivity_times_mean_free_path_along_best_axis_1e-16_ohm_m2": 38.8, "resistivity_times_mean_free_path_along_worst_axis_1e-16_ohm_m2": 86.9, "spin_polarisation_of_current_percent": 22}, "ground_state": {"method": "r²SCAN", "program": "dft", "energy_above_hull_meV_per_atom": 47, "magnetic_order": "ferromagnetic", "kind_of_order_is_decided_in_this_method": false}, "notes_on_the_results": {"notes": ["The plasma frequency is 2.09 eV along c, 1.82 normal to the bc plane and 1.35 along b, with a root mean square of 1.78.", "The resistivity times λ is 38.8 × 10⁻¹⁶ Ω m² at 2° from c, 51.8 at 2° from the normal to the bc plane and 86.9 along b, with a harmonic mean of 53.0.", "The mean plasma frequency is 1.39 eV for the majority spin and 1.11 eV for the minority spin, which add in squares. In these sums the two spins have 0.17 and 0.18 states per eV and atom, with root-mean-square velocities of 3.60 and 2.81 × 10⁵ m/s. With one relaxation time, the current's spin polarisation is 22%, in favour of the majority spin.", "The remaining notes are on the crystal's structure and ground state.", "DFT often gives a metal weak moments that the real one lacks, so this one's may not be real."]}, "run_times": {"this_property": ["r²SCAN single point with band energies, 5 runs (12 atoms, 288 k-points, spin-polarised): from 37 s (bands at 74 k-points) to 2.6 min (bands at 320 k-points) on 16 vCPUs, summing to 8.8 min.", "BoltzTraP2, band interpolation and Boltzmann transport, 3 runs (12 atoms): from 4 s (9 bands, 74 irreducible k-points) to 6 s (10 bands, 455 irreducible k-points) on 4 vCPUs (AMD EPYC), summing to 14 s.", "Together these used 2.4 vCPU-hours."]}}